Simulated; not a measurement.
{"formula": "Cs2CrO4", "space_group": "Pnma", "property": "effective masses", "method": {"name": "r²SCAN without spin–orbit coupling or phonons, as the bare bands' conductivity masses, averaged over each edge's carriers at 300 K", "program": "The DFT code and BoltzTraP2 26.3.1"}, "notes": ["A carrier's mass is the harmonic mean over directions.", "The distance to the next band is the least at one k-point, among the states within 0.1 eV of the edge.", "Values are capped at 50 mₑ. A heavier mass is only rough, and the interpolation's noise can make it far too light.", "Coordinates of k are in the reciprocal axes of the conventional cell.", "The remaining notes are on the crystal's structure and ground state.", "In a chromate or an alkali metal's vanadate, the gap in r²SCAN can be too wide, as four were by 15 to 23% in our tests."], "caution": "Some of these results are doubtful; see the notes after them.", "values": {"electron_mass_mₑ": 11, "electron_masses_by_direction_mₑ": {"along a": 5.0, "along c": 20, "along b": 28}, "electron_density_of_states_mass_mₑ": 12, "effective_density_of_conduction_states_at_300_K_per_cm3": 1e+21, "conduction_bottom_at": "Γ", "distance_to_the_next_conduction_band_eV": 0.0, "hole_mass_mₑ": 10, "hole_masses_by_direction_mₑ": {"along a": 5.0, "along b": 12, "along c": "over 50"}, "hole_density_of_states_mass_mₑ": 18, "effective_density_of_valence_states_at_300_K_per_cm3": 1.8e+21, "valence_top_at": "near k = (0, 0.3, 0)", "distance_to_the_next_valence_band_eV": 0.0}, "structure": {"cell": {"a": 8.452, "b": 6.295, "c": 11.216}, "sites": [["Cs", "4c", 0.0153, 0.25, 0.1949], ["Cs", "4c", 0.3315, 0.25, 0.9101], ["Cr", "4c", 0.2647, 0.25, 0.5799], ["O", "4c", 0.208, 0.25, 0.4393], ["O", "4c", 0.4583, 0.25, 0.5876], ["O", "8d", 0.1948, 0.0361, 0.6455]], "relaxed_in": "r²SCAN", "starting_structure": "a measured one from the Crystallography Open Database"}, "ground_state": {"method": "r²SCAN", "program": "dft", "energy_above_hull_meV_per_atom": 0, "magnetic_order": "none"}, "notes_on_the_results": {"notes": ["Holes, whose edge lies at a point near k = (0, 0.3, 0): 4.98 mₑ along a, 11.7 along b and 170 along c, with a harmonic mean of 10.3. Their density-of-states mass, with all bands and valleys, is 17.6 mₑ. Two bands meet at the edge."], "on_the_method": {"known_error": "We have no test on bands as narrow as its electrons' and holes', whose masses depend strongly on the functional, and whose real carriers often hop as small polarons."}}, "run_times": {"this_property": ["r²SCAN single point with band energies, 5 runs (28 atoms, 16 k-points): from 10 s (bands at 24 k-points) to 73 s (bands at 320 k-points) on 16 vCPUs (AMD EPYC), summing to 3.5 min.", "BoltzTraP2, band interpolation and Boltzmann transport (28 atoms, 20 bands, 206 irreducible k-points): 5 s on 4 vCPUs (AMD EPYC).", "Together these used 56 vCPU-minutes."]}}